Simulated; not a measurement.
{"formula": "RuB", "space_group": "P-6m2", "property": "surface energy and work function", "of": {"face": "(1 0 -1 1)", "terminations": ["B, with Ru at 0.31 Å beneath it as cut", "Ru, with B at 0.31 Å beneath it as cut"]}, "method": {"name": "r²SCAN on a slab", "program": "dft", "known_error": "In our r²SCAN tests, work functions were 0.2 eV too low on average and up to 0.7 (37 faces of 16 crystals), and five elements' mean surface energies within 21% of measurement; compounds' are untested."}, "notes": ["The surface stress is rough: in our test on one face of a metal, it went from 0.8 to 1.9 N/m with the mesh and the thickness.", "The slab's two sides differ, so its energy and stress are their means, and any pair of numbers is in the order of the terminations.", "The slab is bare and stoichiometric. A learned potential (PET-OMat) chose its cut and starting positions, from which r²SCAN relaxed it, with its middle held. A reconstruction may have been missed, and no other thickness was tried."], "caution": "Some of these results are doubtful; see the notes after them.", "values": {"mean_surface_energy_J_per_m2": 3.05, "work_function_eV": [5.17, 4.75], "mean_tensile_surface_stress_averaged_over_directions_N_per_m": 2.5, "outer_atoms_move_out_from_slab_middle_A": [{"B": {"least": -0.3, "greatest": 0.05}}, {"Ru": -0.09}]}, "structure": {"cell": {"a": 2.857, "c": 2.845}, "sites": [["Ru", "1a", 0, 0, 0], ["B", "1d", "1/3", "2/3", 0.5]], "relaxed_in": "r²SCAN", "starting_structure": "a calculated one from the Materials Cloud three-dimensional crystals database, as copied in the data set Massive Atomic Diversity", "slab": {"atoms": 32, "thickness_A": 14.9, "surface_cell": {"a": 4.03, "b": 5.71, "gamma": 110.6}}}, "ground_state": {"method": "r²SCAN", "program": "dft", "energy_above_hull_meV_per_atom": 0, "magnetic_order": "none"}, "notes_on_the_results": {"notes": ["Relaxing forms new B–B bonds of 1.70 Å, and doubles the face's cell.", "It moves B atoms by up to 1.4 Å, so the values are of a face that has rearranged, and may no longer end as it was cut.", "The cut breaks 27.9 Ru–B (2.18 Å) and 27.9 Ru–Ru (2.84 to 2.86 Å) bonds per nm², for the two new faces together.", "Another cut of this face gives 3.0 J/m², as the mean of its two sides."]}, "run_times": {"this_property": ["The learned potential PET-OMat, screening and relaxations of candidate slabs, 4 runs (at most 112 atoms): from 18 s (1 face) to 1.8 min (12 faces) on 16 vCPUs (AMD EPYC), summing to 3.0 min.", "r²SCAN relaxation in a fixed cell, 5 runs (cell with vacuum): from 18 s (12 atoms, 169 k-points, 4 steps) to 3.5 min (32 atoms, 63 k-points, 7 steps) on 16 vCPUs, summing to 8.0 min.", "r²SCAN single point, 7 runs: from 5 s (2 atoms, 8,303 k-points) to 95 s (4 atoms, 4,900 k-points) on 4 vCPUs (AMD EPYC), summing to 5.2 min.", "r²SCAN single point, 3 runs (cell with vacuum): from 28 s (24 atoms, 209 k-points) to 1.8 min (32 atoms, 140 k-points) on 16 vCPUs, summing to 4.0 min.", "Together these used 4.4 vCPU-hours.", "These runs were for 5 cuts of its faces together."]}}